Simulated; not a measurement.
{"formula": "C11H18N2Sn", "space_group": "P-1", "property": "band gap", "method": {"name": "HSE06, without phonons or spin–orbit coupling, but for the values that name the coupling", "program": "dft", "known_error": ""}, "notes": ["The change that spin–orbit coupling makes to the gap is from HSE06 made self-consistent with it.", "Coordinates of k are in the reciprocal axes of the conventional cell."], "structure": {"cell": {"a": 7.431, "b": 8.918, "c": 8.959, "alpha": 105.14, "beta": 90.98, "gamma": 100.27}, "sites": [["N", "2i", 0.0928, 0.3871, 0.435], ["N", "2i", 0.2513, 0.29, 0.7057], ["H", "2i", 0.0341, 0.2441, 0.1349], ["H", "2i", 0.0463, 0.1373, 0.7816], ["H", "2i", 0.0796, 0.623, 0.0947], ["H", "2i", 0.0479, 0.1039, 0.5782], ["H", "2i", 0.1986, 0.735, 0.2729], ["H", "2i", 0.1779, 0.0329, -0.0146], ["H", "2i", 0.2388, 0.5417, 0.1859], ["H", "2i", 0.2165, 0.0424, 0.6801], ["H", "2i", 0.2469, 0.3589, 0.9485], ["H", "2i", 0.2674, 0.7835, 0.7721], ["H", "2i", 0.2843, 0.6853, 0.9189], ["H", "2i", 0.4246, 0.6547, 0.7591], ["H", "2i", 0.407, 0.9259, 0.1125], ["H", "2i", 0.4251, 0.2559, 0.8793], ["H", "2i", 0.4396, 0.4548, 0.8719], ["H", "2i", 0.4571, 0.4089, 0.6012], ["H", "2i", 0.4931, 0.0448, 0.3937], ["H", "2i", 0.4943, 0.2231, 0.6156], ["Sn", "2i", 0.0731, 0.4874, 0.6677], ["C", "2i", 0.1354, 0.6161, 0.2056], ["C", "2i", 0.1354, 0.2016, 0.1937], ["C", "2i", 0.1341, 0.1343, 0.6852], ["C", "2i", 0.1773, 0.2704, 0.3554], ["C", "2i", 0.216, 0.0808, 0.1085], ["C", "2i", 0.2891, 0.6737, 0.7948], ["C", "2i", 0.3135, 0.2099, 0.4242], ["C", "2i", 0.3428, 0.0194, 0.1793], ["C", "2i", 0.3461, 0.3429, 0.8602], ["C", "2i", 0.389, 0.2856, 0.5877], ["C", "2i", 0.3889, 0.0859, 0.3366]], "relaxed_in": "r²SCAN+rVV10", "starting_structure": "a measured one from the Crystallography Open Database"}, "values": {"band_gap_eV": 3.93, "gap_type": "direct", "valence_top_at": "zone-boundary point k = (0.5, −0.5, 0.5)", "conduction_bottom_at": "zone-boundary point k = (0.5, −0.5, 0.5)", "least_direct_gap_eV": 3.93, "band_gap_with_spin_orbit_eV": 3.93, "least_direct_gap_with_spin_orbit_eV": 3.93}, "ground_state": {"method": "r²SCAN+rVV10", "program": "dft", "energy_above_hull_meV_per_atom": 145, "band_gap_eV": 3.19, "band_gap_with_spin_orbit_eV": 3.19, "magnetic_order": "none"}, "run_times": {"this_property": ["HSE06 single point with band energies, 2 runs (64 atoms): 25 s (8 k-points, bands at 1 k-point) and 47 s (12 k-points, bands at 6 k-points) on 16 vCPUs (Intel Xeon).", "HSE06+SOC single point with band energies (64 atoms, 8 k-points, bands at 1 k-point): 69 s on 32 vCPUs (Intel Xeon).", "Together these used 56 vCPU-minutes."]}}